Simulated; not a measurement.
{"formula": "Bi2Se3", "space_group": "Pnma", "property": "point defect", "of": {"defect": "Nd on Bi's site", "site": ["Bi", "4c", 0.0147, 0.25, 0.171]}, "method": {"name": "r²SCAN+rVV10 supercell at one k-point, searched from several starting structures in PBEsol, corrected for its size, and set against HSE06's band edges, with the 4f electrons of Nd held in the core, as many as Nd³⁺ has", "program": "VASP 6.6.1, with our DFT code for the band edges and the permittivity, and pydefect 0.10.1 for the correction", "known_error": "This sort of defect wasn't checked systematically, but donors' levels deeper than 0.1 eV were 0.4 eV from measured ones on average, and anion vacancies' 0.6 eV; any level at which the 4f shell of Nd gains or loses an electron is missing, and so is any charge that needs one; formation energies were 0.5 eV off for Schottky and Frenkel pairs, nearly all in halides, and a like calculation of neutral oxygen vacancies was 0.8 eV off."}, "notes": ["Charges from +2 to −2 were calculated, in a supercell of 60 atoms whose images lie 11.5 Å apart. There, at one mean-value k-point, away from Γ, VASP relaxed 16 defect structures with PBEsol, and then, with r²SCAN+rVV10, the best at each charge that the defect held. A relaxation stops, often at its first step in the second functional, once it is predicted to gain under 4 meV more in the first or 8 meV in the second, and that gain is counted. One that runs out of steps may have up to 50 meV left. The size correction (after Kumagai and Oba) uses a static permittivity of 19 to 109 by axis. Of two sites it is on the one that is lowest at a charge of 0, by 0.03 eV in PBEsol. Its other charges were started only there, and on another site its levels may differ.", "The 4f electrons of Nd are held in the core, so any band edge, level or trapping that they would bring is left out.", "The remaining notes are on the crystal's structure and ground state.", "A real form can lie above another if it is made at high pressure or temperature. DFT can also misrank two forms, as r²SCAN puts rutile above anatase, and hcp Co above bcc.", "Without spin–orbit coupling, the gap in r²SCAN+rVV10 of a compound of Pb, Bi or Po can be far wider than the real one, as it is in PbTe and Bi₂Te₃.", "With spin–orbit coupling a gap in r²SCAN+rVV10 is usually too narrow, so it needn't be nearer the real one than the gap without."], "caution": "Some of these results are doubtful; see the notes after them.", "structure": {"cell": {"a": 11.963, "b": 4.121, "c": 11.541}, "sites": [["Bi", "4c", 0.0147, 0.25, 0.171], ["Bi", "4c", 0.3449, 0.25, 0.9614], ["Se", "4c", 0.0534, 0.25, 0.633], ["Se", "4c", 0.2161, 0.25, 0.3027], ["Se", "4c", 0.3745, 0.25, 0.5531]], "relaxed_in": "r²SCAN+rVV10", "starting_structure": "a measured one from the Crystallography Open Database"}, "values": {"host_band_gap_eV": 1.53, "stable_charges": [2, 0], "transition_levels": [{"charges": "+2/0", "above_valence_band_eV": 0.43, "below_conduction_band_eV": 1.1}], "formation_energy_with_fermi_level_at_valence_band_top_eV": {"+2": -0.65, "+1": 0.25, "0": 0.2, "-2": 3.58}, "formation_energy_with_fermi_level_in_mid_gap_eV": 0.2, "growth_for_these_energies": {"favours_the_defect": "most", "chemical_potentials_from_elements_at_0_K_eV": {"Nd": -4.56, "Bi": -0.05}, "in_equilibrium_with": ["solid NdBi₃Se₆ from Alexandria"]}, "capture_of_a_carrier": {"charge_before": 1, "captures": "hole", "zero_phonon_line_eV": 0.9, "relaxation_energy_eV": 0.72, "mean_phonon_energy_meV": 3, "huang_rhys_factor": 241.4, "classical_barrier_to_nonradiative_capture_eV": 0.01, "emission_peak_if_radiative_eV": null, "emission_width_at_300_K_eV": null}}, "ground_state": {"method": "r²SCAN+rVV10", "program": "our DFT code", "energy_above_hull_meV_per_atom": 11, "magnetic_order": "none"}, "notes_on_the_results": {"notes": ["Aligned by the mean electrostatic potential, HSE06's valence-band top lies 0.19 eV below r²SCAN+rVV10's, and its conduction-band bottom 0.08 eV above r²SCAN+rVV10's, whose gap is 1.26 eV with the supercell's settings. These values leave out spin–orbit coupling, which narrows the ground state's gap by 0.48 eV. Unless it is said below, a deep level stays put while those edges move, so its depth changes by that edge's shift.", "The level (+2/0) takes more than one electron at once (negative U), and there the charge +1 lies 0.47 eV higher. No negative state was found to be stable in the gap (though the crossing (0/−2) lies only 0.16 eV inside the conduction band).", "At a charge of 0, it has 7 Se at 2.95 to 3.29 Å, where Bi had 6 Se at 2.80 to 3.17 Å. At a charge of +2, it has 7 Se at 2.93 to 3.09 Å, where Bi had 6 Se at 2.80 to 3.17 Å, and lies 0.5 Å off the site.", "At a charge of +1 the defect can capture a hole from the valence-band top, which frees 0.90 eV. The atoms then move, by 13.3 amu^½ Å in mass-weighted distance, and give 0.72 eV to phonons, so the emission peaks at 0.18 eV. Of that relaxation, 0.05 eV is the correction for the cell's size, mostly for the ions' polarisation beyond it. The motion and its forces are only those within the cell. By the forces that set off that motion, the phonons' mean energy is 3 meV, and so the Huang–Rhys factor is 241. That makes the band 0.11 eV wide at half its height in the cold, and 0.46 eV at 300 K. The two states' parabolas cross 0.01 eV up, which is the classical barrier to capture without light. Any error in HSE06's gap passes into these energies. This capture is at the level (+2/+1), 0.90 eV above the valence-band top and 0.63 eV below the conduction-band bottom. That isn't among the levels above, since the state at a charge of +1 misses being stable by 0.47 eV where it comes nearest. In that state, with one unpaired electron and 41% of the atoms' spin on four Se, it has 7 Se at 2.95 to 3.27 Å, where Bi had 6 Se at 2.80 to 3.17 Å. Stiff modes rule the phonons' mean energy, so the Huang–Rhys factor is a lower bound. This isn't the light of a transition within Nd's own d or f shells, which wasn't calculated. By these energies so much of what the capture frees goes to phonons that it would hardly give light, so its peak and width are only for information. In our tests in GaN, this method's emission peaks were 0.15 to 0.9 eV too low.", "With the Fermi level less than 0.33 eV above the valence-band top its energy is below zero, so it would form until it had pushed the Fermi level back.", "At a charge of −2, where it isn't stable, the last carriers may be the band's own, which only so small a cell holds near the defect. An electron that might trap itself beside it wasn't sought. Only the nearest neighbours are listed, so longer bonds may be left out.", "The remaining notes are on the crystal's structure and ground state.", "The crystal lies 11 meV per atom above another structure of this formula, a measured one (COD 9011965) in space group R-3m.", "The ground state's band edges weren't searched for again with spin–orbit coupling, so its gap with that may be too wide."]}, "run_times": {"this_property": ["Our DFT code, r²SCAN single point (20 atoms, 20 k-points): 21 s on 4 vCPUs (AMD EPYC).", "Our DFT code, r²SCAN single point (20 atoms, 84 k-points): 16 s on 16 vCPUs (AMD EPYC).", "Our DFT code, r²SCAN single point with band energies, 4 runs (20 atoms, 20 k-points): from 13 s (bands at 22 k-points) to 20 s (bands at 55 k-points) on 16 vCPUs (AMD EPYC), summing to 68 s.", "Our DFT code, r²SCAN single point with band energies (20 atoms, 32 k-points, bands at 4 k-points): 22 s on 4 vCPUs (AMD EPYC).", "Our DFT code, HSE06 single point with band energies (20 atoms, 32 k-points, bands at 5 k-points): 4.8 min on 32 vCPUs (AMD EPYC).", "Our DFT code, r²SCAN DFPT Γ-point phonons, permittivity and Born charges with their ground state (20 atoms, 40 k-points, further k-points of its own for the field's response): 4.8 min on 16 vCPUs (AMD EPYC).", "pydefect, finite-size charge corrections, 19 runs: 2 to 3 s each on 4 vCPUs, summing to 41 s.", "Its runs, timed or not, include those on the perfect crystal, and any on an element, but not those behind its hull of competing phases."]}}